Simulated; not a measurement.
{"formula": "MnGa4Al", "space_group": "I4/mcm", "property": "magnetic moments under pressure", "method": {"name": "r²SCAN, from cells of slightly less and more volume with the shape and atoms relaxed, at 0 K", "program": "dft", "known_error": "In our tests of r²SCAN on three strongly magnetic metals, the net moment's fall with pressure was within 12% of the measured one in two of them, but three times too small in YFe₂, and in 29 crystals whose d ln m/d ln V was 1 or more, another meta-GGA found no magnetic order in half, and typically differed by a factor of two in the rest."}, "notes": ["The remaining notes are on the crystal's structure and ground state.", "r²SCAN can give a metal moments that are too large, or that the real one lacks, and can choose the wrong order."], "values": {"log_moment_slope_with_log_volume": 1.5, "hydrostatic_bulk_modulus_GPa": 71.1}, "structure": {"cell": {"a": 6.353, "c": 9.857}, "sites": [["Mn", "4a", 0, 0, 0.25], ["Ga", "16l", 0.1581, 0.6581, 0.1418], ["Al", "4c", 0, 0, 0]], "relaxed_in": "r²SCAN", "starting_structure": "a calculated one from the Alexandria database"}, "ground_state": {"method": "r²SCAN", "program": "dft", "energy_above_hull_meV_per_atom": 83, "magnetic_order": "antiferromagnetic"}, "notes_on_the_results": {"notes": ["With 2% less and more volume (steps of 0.02 in ln V), and the shape and atoms relaxed, in the same magnetic order, the pressure changes by +1.50 and −1.35 GPa, which is a bulk modulus of 71.1 GPa. Each 1% of volume changes a by 0.36% and c by 0.27%.", "The integral of the spin density's size, which is 0.59 μB per atom, changes by −3.07% when squeezed and by +2.91% when stretched, so d ln m/d ln V is 1.50."]}, "run_times": {"this_property": ["r²SCAN relaxation in a fixed cell, 5 runs (24 atoms, 216 k-points, spin-polarised): from 31 s (1 step) to 51 s (3 steps) on 16 vCPUs (AMD EPYC), summing to 3.7 min."]}}